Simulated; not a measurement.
{"formula": "Ba6Pt3Bi", "space_group": "P2_1/m", "property": "orbital make-up of the electronic states", "method": {"name": "r²SCAN, with Löwdin's projections of the states", "program": "our DFT code", "known_error": "In our tests on 61 crystals, our DFT code and VASP agreed within 0.05 eV on a centre and 1 point on a share nine times in ten, but another choice of orbitals often changes a share by 10 to 60% of itself, and typically moves a centre by 0.1 eV, or by 0.3 for an early metal's d and 0.7 for a metal's p."}, "notes": ["Our DFT code projects the states on free atoms' orbitals, made orthogonal by Löwdin's method, and our own script averages over energy, so counts and shares are approximate.", "A shell's centre is the mean energy of the middle 80% of its filled states, over all its element's atoms, and its marks are the means around their 10% and 90% points. Its count includes its share of the bonds, so a formally empty shell has one too.", "Energies are from the Fermi level, and states are counted down to −12 eV, or −17 for Ba 5p, Bi 6s and Bi 6p. A shell may have gaps between its marks, so its centre is a mean and needn't be a level. Weight in a distant band can pull a mark far out, and the centre too.", "Densities of states are of both spins, and are converged to about 5%, except beside narrow peaks and in dips. Those at the Fermi level are averaged over about 0.1 eV, so beside a steep edge they take in its tail.", "The rest of the states lies in shells that aren't named, such as most elements' outer s, or in no orbital, as between the atoms. Most metals' empty p shells aren't projected on, so their neighbours' counts and shares take in part of that weight.", "The empty d shell of Ba is projected on for the shares, and not for the counts.", "The d shell of Ba is wide enough to take in part of the neighbours' states, so its weight at the Fermi level can be too high.", "These states are calculated without spin–orbit coupling, which would split Ba 5p, Bi 6p and Pt 5d."], "values": {"filled_shells": {"Ba 5p": {"electrons_per_atom": 6.0, "centre_eV": -14.07, "lower_mark_eV": -14.4, "upper_mark_eV": -13.8}, "Pt 5d": {"electrons_per_atom": 9.6, "centre_eV": -2.79, "lower_mark_eV": -3.1, "upper_mark_eV": -2.5}, "Bi 6s": {"electrons_per_atom": 1.9, "centre_eV": -10.08, "lower_mark_eV": -10.5, "upper_mark_eV": -10.0}, "Bi 6p": {"electrons_per_atom": 4.8, "centre_eV": -1.53, "lower_mark_eV": -2.4, "upper_mark_eV": -0.8}}, "states_at_the_fermi_level_per_eV_per_atom": 0.49, "mean_states_per_eV_per_atom_in_ranges_from_the_fermi_level": {"−1.5 to 0 eV": 0.38, "−0.3 to 0 eV": 0.58, "0 to 0.3 eV": 0.45, "0 to 1.5 eV": 0.84}, "shares_at_the_fermi_level_percent": {"Ba 5d": 62, "Bi 6p": 4, "Pt 5d": 3, "the rest": 31}, "states_at_the_fermi_level_per_eV_per_atom_of_its_element": {"Ba 5d": 0.51, "Pt 5d": 0.044, "Bi 6s": 0.022, "Bi 6p": 0.2}}, "structure": {"cell": {"a": 12.916, "b": 4.762, "c": 13.345, "beta": 108.14}, "sites": [["Ba", "2e", 0.0319, 0.25, 0.3944], ["Ba", "2e", 0.1044, 0.25, 0.9424], ["Ba", "2e", 0.3691, 0.25, 0.5384], ["Ba", "2e", 0.5782, 0.25, 0.9117], ["Ba", "2e", 0.7109, 0.25, 0.241], ["Ba", "2e", 0.7822, 0.25, 0.7371], ["Pt", "2e", 0.048, 0.25, 0.164], ["Pt", "2e", 0.3407, 0.25, 0.9152], ["Pt", "2e", 0.8166, 0.25, 0.5018], ["Bi", "2e", 0.4468, 0.25, 0.2991]], "relaxed_in": "r²SCAN", "starting_structure": "a calculated one from the Alexandria database"}, "ground_state": {"method": "r²SCAN", "program": "our DFT code", "energy_above_hull_meV_per_atom": 37, "magnetic_order": "none"}, "notes_on_the_results": {"notes": ["Within 1.5 eV of the Fermi level the density of states, per eV and atom and averaged over about 0.1 eV, is highest (1.44) at the upper end of that range. Within 1.5 eV of the Fermi level it is lowest (0.12) at −1.10 eV."]}, "run_times": {"this_property": ["Our DFT code, r²SCAN single point with density of states, 2 runs (20 atoms, 72 k-points, 504-point k-mesh for the density of states): 2.0 to 5.3 min each on 16 vCPUs.", "Of these, the runs added for the analysis of the shells (methods run: r²SCAN) used 85 vCPU-minutes.", "Of these, the runs added for the analysis of the Fermi level (methods run: r²SCAN) used 33 vCPU-minutes.", "A calculation may also rest on runs that weren't added for it."]}}